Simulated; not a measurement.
{"formula": "CdAl2S4", "space_group": "Fd-3m", "property": "elastic stiffness", "method": {"name": "r²SCAN, from the stresses under strains of about 1% with the atoms relaxed, at 0 K", "program": "dft", "known_error": "In our tests of r²SCAN on semiconductors and insulators without moments, the bulk modulus was typically 6% from the measured one (167 crystals), and the shear modulus 4%, mostly too high (57)."}, "notes": ["The constants are the independent ones, in Voigt's notation.", "The first three moduli are a polycrystal's, as Hill's means of Reuss's and Voigt's bounds, and they give the sound speeds and the Debye temperature. The hydrostatic bulk modulus is a single crystal's, in the limit of zero pressure. The minimum conductivity is Cahill's estimate of what vibrations alone would carry in the same solid fully disordered, at high temperature, and isn't the crystal's.", "An elastically stable crystal can still have unstable vibrations.", "The remaining notes are on the crystal's structure and ground state.", "A real form can lie above another if it is made at high pressure or temperature. DFT can also misrank two forms, as r²SCAN puts rutile above anatase, and hcp Co above bcc.", "The gap in r²SCAN is typically 20 to 30% too narrow, by our tests."], "caution": "Some of these results are doubtful; see the notes after them.", "values": {"bulk_modulus_GPa": 88.4, "shear_modulus_GPa": 36.3, "young_modulus_GPa": 95.7, "poisson_ratio": 0.32, "elastically_stable": true, "elastic_constants_GPa": {"C11": 113, "C12": 76.4, "C44": 57.6}, "density_g_per_cm3": 3.58, "hydrostatic_bulk_modulus_GPa": 88.4, "bulk_modulus_bounds_GPa": [88.4, 88.4], "shear_modulus_bounds_GPa": [30.7, 41.8], "universal_anisotropy_index": 1.8, "bulk_over_shear_modulus": 2.44, "young_moduli_along_x_y_z_GPa": [50.8, 50.8, 50.8], "linear_compressibilities_along_x_y_z_per_TPa": [3.77, 3.77, 3.77], "longitudinal_sound_speed_km_per_s": 6.18, "transverse_sound_speed_km_per_s": 3.18, "mean_sound_speed_km_per_s": 3.56, "debye_temperature_K": 394, "minimum_lattice_thermal_conductivity_W_per_m_K": 0.96}, "measured": ["Measured on Al2CdS4 (I-4): bulk modulus 44.6 GPa (powder, high-pressure X-ray diffraction).", "Measured on CdAl2S4 (tetragonal, I-4): bulk modulus 44.6 GPa.", "Measured: density 3.65 g/cm³ (spinel, high-pressure phase, made at 4.5 GPa and 400 C, X-ray density).", "Measured: density 3.65 g/cm³ (spinel, metastable high-pressure phase, X-ray density)."], "structure": {"origin_choice": 2, "cell": {"a": 10.3}, "sites": [["Cd", "8a", 0.125, 0.125, 0.125], ["Al", "16d", 0.5, 0.5, 0.5], ["S", "32e", 0.2643, 0.2643, 0.2643]], "relaxed_in": "r²SCAN", "starting_structure": "a calculated one from the Materials Project"}, "ground_state": {"method": "r²SCAN", "program": "dft", "energy_above_hull_meV_per_atom": 23, "magnetic_order": "none"}, "notes_on_the_results": {"notes": ["The crystal is so anisotropic that its polycrystal's shear modulus, and what follows from that, is only a rough guide.", "The remaining notes are on the crystal's structure and ground state.", "The crystal lies 23 meV per atom above another structure of this formula, a measured one (COD 1537364) in space group I-4."]}, "run_times": {"this_property": ["r²SCAN relaxation in a fixed cell for the elastic constants, 3 runs (14 atoms, 4×4×4 k-mesh): from 5 s (1 step) to 15 s (4 steps) on 4 vCPUs (AMD EPYC 9R45), summing to 33 s."]}}